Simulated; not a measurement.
{"formula": "Pd2HfAl", "space_group": "Fm-3m", "property": "sound speeds, the Debye temperature, and rough estimates of the thermal conductivity", "method": {"name": "Christoffel's equation for sound, starting from the crystal as relaxed in revPBE+D3", "program": "dft", "run_in": "revPBE+D3", "by_quantity": ["Debye temperature, longitudinal speed of sound, transverse speed of sound: revPBE+D3, from the elastic constants"], "in_general": "The elastic constants, from strained cells in the ground state's own method, give the speeds and the Debye temperature. Cahill's model gives the conductivity of a glass, and Slack's formula a rough one for the crystal, with no scattering calculated and the anharmonicity guessed from Poisson's ratio. In our test on 51 measured crystals, with r²SCAN's elastic constants, Slack's was typically off by a factor of 2.6, either way. The ground state's own program gives the stresses. Our own scripts fit the elastic constants to them, and apply the published formulas."}, "values": {"longitudinal_sound_speed_of_a_polycrystal_in_km/s": 4.39, "shear_sound_speed_of_a_polycrystal_in_km/s": 1.58, "Debye_mean_of_the_sound_speeds_in_km/s": 1.79, "highest_sound_speed_in_any_direction_in_km/s": 4.51, "lowest_sound_speed_in_any_direction_in_km/s": 1.29, "acoustic_impedance_of_a_polycrystal_in_MRayl": 48.1, "Debye_temperature_from_the_elastic_constants_in_K": 212, "least_lattice_thermal_conductivity_at_300_K_by_Cahill's_model_in_W/(m_K)": 0.62, "lattice_thermal_conductivity_at_300_K_by_Slack's_formula_in_W/(m_K)": null}, "structure": {"cell": {"a": 6.33}, "sites": [["Pd", "8c", 0.25, 0.25, 0.25], ["Hf", "4a", 0, 0, 0], ["Al", "4b", 0.5, 0.5, 0.5]], "relaxed_in": "revPBE+D3", "starting_structure": "a calculated one from the Materials Project"}, "notes_on_the_results": {"notes": ["Sound, from the elastic constants by the DFT code's revPBE+D3: in a polycrystal 4.39 km/s lengthwise and 1.58 in shear, from a bulk modulus of 175 GPa, a shear modulus of 27.5 GPa and a density of 10.96 g/cm³. Its acoustic impedance is 48.1 MRayl.", "The three waves' speeds in km/s are 4.26, 1.82 and 1.82 along a. Over all directions they range from 1.29 to 4.51.", "Debye temperature: 212 K, from a mean speed of 1.79 km/s, which is over the single crystal's directions and weights the slowest waves most.", "Cahill's model gives 0.62 W/(m K) at 300 K for the conductivity that its lattice would have as a glass, which is roughly the least that it could have.", "In revPBE+D3 it is a metal, whose electrons carry and scatter heat, so Slack's estimate is left out."]}, "run_times": {"this_calculation": ["revPBE+D3 relaxation in a fixed cell for the elastic constants, 2 runs (4 atoms, 17×17×17 k-mesh): 33 s (4 steps) and 42 s (5 steps) on 16 vCPUs (Intel Xeon)."]}}